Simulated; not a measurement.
{"formula": "Rb5AsSe4Cl2", "space_group": "Amm2", "property": "effective masses", "method": {"name": "r²SCAN+rVV10 without spin–orbit coupling or phonons, as the bare bands' conductivity masses, averaged over each edge's carriers at 300 K", "program": "The DFT code and BoltzTraP2 26.3.1", "known_error": "In our tests against HSE06 with spin–orbit coupling, r²SCAN's mean masses were 8% off for the electrons of 12 semiconductors and 13% off for the holes of nine, which were mostly too light."}, "notes": ["A carrier's mass is the harmonic mean over directions.", "The distance to the next band is the least at one k-point, among the states within 0.1 eV of the edge.", "Values are capped at 50 mₑ. A heavier mass is only rough, and the interpolation's noise can make it far too light.", "Coordinates of k are in the reciprocal axes of the conventional cell.", "The remaining notes are on the crystal's structure and ground state.", "The gap in r²SCAN+rVV10 is typically 20 to 30% too narrow, by our tests."], "values": {"electron_mass_mₑ": 1.5, "electron_masses_by_direction_mₑ": {"along b": 0.8, "along c": 1.5, "along a": 28}, "electron_density_of_states_mass_mₑ": 2.0, "effective_density_of_conduction_states_at_300_K_per_cm3": 7.4e+19, "conduction_bottom_at": "zone-boundary point k = (0, 1, 0)", "distance_to_the_next_conduction_band_eV": 1.82, "hole_mass_mₑ": 2.4, "hole_masses_by_direction_mₑ": {"along b": 1.4, "along c": 1.8, "along a": "over 50"}, "hole_density_of_states_mass_mₑ": 3.4, "effective_density_of_valence_states_at_300_K_per_cm3": 1.6e+20, "valence_top_at": "zone-boundary point k = (0, 1, 0)", "distance_to_the_next_valence_band_eV": 0.18}, "structure": {"cell": {"a": 10.095, "b": 10.965, "c": 7.956}, "sites": [["Rb", "2a", 0, 0, 0], ["Rb", "8f", 0.2514, 0.1924, 0.497], ["As", "2b", 0.5, 0, 0.0269], ["Se", "4c", 0.3117, 0, 0.857], ["Se", "4e", 0.5, 0.1699, 0.199], ["Cl", "4d", 0, 0.2401, 0.2465]], "relaxed_in": "r²SCAN+rVV10", "starting_structure": "a calculated one from the Alexandria database"}, "ground_state": {"method": "r²SCAN+rVV10", "program": "dft", "energy_above_hull_meV_per_atom": 71, "magnetic_order": "none"}, "notes_on_the_results": {"notes": ["Holes, whose edge lies at the zone-boundary point k = (0, 1, 0): 1.37 mₑ along b, 1.84 along c and 2500 along a, with a harmonic mean of 2.36. Their density-of-states mass, with all bands and valleys, is 3.43 mₑ. At the edge's own wavevector, the next band lies 0.27 eV lower. Among the states within 0.1 eV of the edge, that vertical distance falls to about 0.18 eV."]}, "run_times": {"this_property": ["r²SCAN+rVV10 single point with band energies, 5 runs (12 atoms, 32 k-points): from 5 s (bands at 32 k-points) to 43 s (bands at 320 k-points) on 16 vCPUs, summing to 2.0 min.", "BoltzTraP2, band interpolation and Boltzmann transport (12 atoms, 4 bands, 254 irreducible k-points): 3 s on 4 vCPUs (AMD EPYC).", "Together these used 32 vCPU-minutes."]}}